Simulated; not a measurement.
{"material": "amorphous Hf₀.₇Sc₀.₃O₁.₈₅ on 4H-SiC", "family": "amorphous insulators on GaN and silicon carbide", "design": {"channel": "4H-SiC", "host": "Hf", "guest": "Sc", "share": 0.3, "nitrogen": 0}, "what": "one periodic stack of amorphous Hf₀.₇Sc₀.₃O₁.₈₅ and 4H-SiC(0001), with two interfaces", "formula": "Hf23Sc10C120H24O73Si120", "method": "Quenched from the melt with the learned potential PET-MAD, and partly relaxed in r²SCAN with the channel's inner planes held. The barriers use this stack's line-up, HSE06 edges for the channel, and dielectric-dependent PBE0 edges for the vibrating glass. The channel is two mirrored halves, whose backs are capped with hydrogen and face each other across a gap.", "check_against_measurements": {"summary": "Barriers for holes were compared with 18 photoemission values from three groups, mostly of simple oxides on GaN. A change of insulator within one group's values was 0.63 eV off, against 1.03 eV for predicting no change, but among the metal oxides alone it was hardly better than predicting no change. Barriers for electrons failed the same check (1.6 eV off, no better than no change), and oxynitrides, the interface's own dipole and the other properties are unchecked.", "properties": {"barrier for holes": {"bar": "missed, with an error in a change of 0.63 eV, where 0.5 was allowed and predicting no change gives 1.03", "least_change_taken_as_resolved": "0.65 eV"}}, "failed": {"barrier for electrons": "an error in a change of 1.63 eV, against a bar of 0.50 and 1.60 for predicting no change"}}, "known_limit": "Against 12 measured cases on GaN and SiC, ten of this method's conduction edges were within about 0.8 eV, as often high as low. MgO's was about 3 eV too low, and that of an oxide of Al and Ti 1.5 eV too high. So a change in the barrier for electrons between insulators was no better than predicting none.", "caveats": ["By our own rule, a cell is partly crystallised if its cations' strongest Bragg peak is over half a perfect crystal's. Glassy ones have 0.15 to 0.4 of it, and some lie between.", "The hybrid's gaps of these glasses can miss those of real films by about 2 eV either way. Silica's is 9.9 eV against a measured 8.9 (Afanas'ev and Stesmans, 2000), and MgO's barriers on GaN are 2.3 eV for holes and 0.1 for electrons, against a measured 1.2 and 2.8 (Supardan and colleagues, 2019)."], "against_photoemission": "This very pair wasn't compared. In the check's HfO₂ on 4H-SiC, the insulator's conduction edge over the channel's valence edge is 0.23 eV above one group's measured value, and the barrier for holes is 0.57 eV above one group's measured value. This design may miss by another amount.", "quench_ps": 13.8, "partly_crystallised": false, "strongest_bragg_peak_of_the_cations": 0.266, "barriers_ev": {"electrons": 0.775, "holes": 2.292}, "r2scan_gap_at_one_k_point_ev": 2.861, "largest_force_left_ev_angstrom": 0.038, "structure_from_learned_potential": {"lattice_angstrom": [[9.228, 5.328, 0.0], [-9.228, 5.328, 0.0], [0.0, 0.0, 43.565]], "sites_fractional": [["Si", 0.0015, 0.5048, 0.6286], ["Si", 0.1658, 0.8355, 0.6291], ["Si", 0.9982, 0.0016, 0.6288], ["Si", 0.1627, 0.3331, 0.6291], ["Si", 0.3293, 0.6664, 0.6306], ["Si", 0.3324, 0.1687, 0.6283], ["Si", 0.4958, 0.4973, 0.6299], ["Si", 0.6631, 0.8331, 0.6287], ["Si", 0.501, 0.0003, 0.6302], ["Si", 0.6642, 0.3338, 0.6277], ["Si", 0.8308, 0.6694, 0.6309], ["Si", 0.8333, 0.1746, 0.6297], ["C", 0.1666, 0.6699, 0.6147], ["C", 0.3336, 0.0014, 0.6153], ["C", 0.1651, 0.1675, 0.6145], ["C", 0.3312, 0.5007, 0.6155], ["C", 0.496, 0.8321, 0.615], ["C", 0.4985, 0.3341, 0.6142], ["C", 0.6631, 0.6652, 0.6153], ["C", 0.8318, 0.0039, 0.6154], ["C", 0.6653, 0.1677, 0.6146], ["C", 0.8323, 0.5023, 0.6153], ["C", 0.9985, 0.8345, 0.615], ["C", 0.9994, 0.3369, 0.6142], ["Si", 0.1669, 0.6673, 0.5713], ["Si", 0.3334, 0.0, 0.5716], ["Si", 0.1663, 0.1667, 0.5712], ["Si", 0.3332, 0.5005, 0.5718], ["Si", 0.4989, 0.8327, 0.5716], ["Si", 0.4997, 0.3336, 0.571], ["Si", 0.6659, 0.666, 0.5717], ["Si", 0.8331, 0.001, 0.5716], ["Si", 0.6665, 0.1665, 0.5713], ["Si", 0.8332, 0.5007, 0.5715], ["Si", 0.9996, 0.8333, 0.5716], ["Si", 0.9998, 0.3339, 0.5712], ["C", 0.1667, 0.5, 0.5569], ["C", 0.3333, 0.8333, 0.5569], ["C", 0.1667, 1.0, 0.5569], ["C", 0.3333, 0.3333, 0.5569], ["C", 0.5, 0.6667, 0.5569], ["C", 0.5, 0.1667, 0.5569], ["C", 0.6667, 0.5, 0.5569], ["C", 0.8333, 0.8333, 0.5569], ["C", 0.6667, 1.0, 0.5569], ["C", 0.8333, 0.3333, 0.5569], ["C", 0.0, 0.6667, 0.5569], ["C", 0.0, 0.1667, 0.5569], ["Si", 0.1667, 0.5, 0.5134], ["Si", 0.3333, 0.8333, 0.5134], ["Si", 0.1667, 1.0, 0.5134], ["Si", 0.3333, 0.3333, 0.5134], ["Si", 0.5, 0.6667, 0.5134], ["Si", 0.5, 0.1667, 0.5134], ["Si", 0.6667, 0.5, 0.5134], ["Si", 0.8333, 0.8333, 0.5134], ["Si", 0.6667, 1.0, 0.5134], ["Si", 0.8333, 0.3333, 0.5134], ["Si", 0.0, 0.6667, 0.5134], ["Si", 0.0, 0.1667, 0.5134], ["C", 0.1667, 0.6667, 0.499], ["C", 0.3333, 0.0, 0.499], ["C", 0.1667, 0.1667, 0.499], ["C", 0.3333, 0.5, 0.499], ["C", 0.5, 0.8333, 0.499], ["C", 0.5, 0.3333, 0.499], ["C", 0.6667, 0.6667, 0.499], ["C", 0.8333, 0.0, 0.499], ["C", 0.6667, 0.1667, 0.499], ["C", 0.8333, 0.5, 0.499], ["C", 0.0, 0.8333, 0.499], ["C", 0.0, 0.3333, 0.499], ["Si", 0.1667, 0.6667, 0.4556], ["Si", 0.3333, 0.0, 0.4556], ["Si", 0.1667, 0.1667, 0.4556], ["Si", 0.3333, 0.5, 0.4556], ["Si", 0.5, 0.8333, 0.4556], ["Si", 0.5, 0.3333, 0.4556], ["Si", 0.6667, 0.6667, 0.4556], ["Si", 0.8333, 0.0, 0.4556], ["Si", 0.6667, 0.1667, 0.4556], ["Si", 0.8333, 0.5, 0.4556], ["Si", 0.0, 0.8333, 0.4556], ["Si", 0.0, 0.3333, 0.4556], ["C", 1.0, 0.5, 0.4413], ["C", 0.1667, 0.8333, 0.4413], ["C", 0.0, 0.0, 0.4413], ["C", 0.1667, 0.3333, 0.4413], ["C", 0.3333, 0.6667, 0.4413], ["C", 0.3333, 0.1667, 0.4413], ["C", 0.5, 0.5, 0.4413], ["C", 0.6667, 0.8333, 0.4413], ["C", 0.5, 1.0, 0.4413], ["C", 0.6667, 0.3333, 0.4413], ["C", 0.8333, 0.6667, 0.4413], ["C", 0.8333, 0.1667, 0.4413], ["Si", 1.0, 0.5, 0.3979], ["Si", 0.1667, 0.8333, 0.3979], ["Si", 0.0, 0.0, 0.3979], ["Si", 0.1667, 0.3333, 0.3979], ["Si", 0.3333, 0.6667, 0.3979], ["Si", 0.3333, 0.1667, 0.3979], ["Si", 0.5, 0.5, 0.3979], ["Si", 0.6667, 0.8333, 0.3979], ["Si", 0.5, 1.0, 0.3979], ["Si", 0.6667, 0.3333, 0.3979], ["Si", 0.8333, 0.6667, 0.3979], ["Si", 0.8333, 0.1667, 0.3979], ["C", 0.1667, 0.6667, 0.3834], ["C", 0.3333, 0.0, 0.3834], ["C", 0.1667, 0.1667, 0.3834], ["C", 0.3333, 0.5, 0.3834], ["C", 0.5, 0.8333, 0.3834], ["C", 0.5, 0.3333, 0.3834], ["C", 0.6667, 0.6667, 0.3834], ["C", 0.8333, 0.0, 0.3834], ["C", 0.6667, 0.1667, 0.3834], ["C", 0.8333, 0.5, 0.3834], ["C", 0.0, 0.8333, 0.3834], ["C", 0.0, 0.3333, 0.3834], ["H", 0.1667, 0.6667, 0.3588], ["H", 0.3333, 0.0, 0.3588], ["H", 0.1667, 0.1667, 0.3588], ["H", 0.3333, 0.5, 0.3588], ["H", 0.5, 0.8333, 0.3588], ["H", 0.5, 0.3333, 0.3588], ["H", 0.6667, 0.6667, 0.3588], ["H", 0.8333, 0.0, 0.3588], ["H", 0.6667, 0.1667, 0.3588], ["H", 0.8333, 0.5, 0.3588], ["H", 0.0, 0.8333, 0.3588], ["H", 0.0, 0.3333, 0.3588], ["Si", 0.9978, 0.4995, 0.0013], ["Si", 0.1634, 0.8336, 0.0003], ["Si", 0.9988, 0.9982, 0.0002], ["Si", 0.1665, 0.3313, 0.0005], ["Si", 0.3272, 0.664, 0.9986], ["Si", 0.3297, 0.1664, 0.0008], ["Si", 0.4979, 0.4983, 0.9991], ["Si", 0.6634, 0.8309, 0.998], ["Si", 0.498, 0.9977, 0.9987], ["Si", 0.6643, 0.3346, 0.0014], ["Si", 0.8296, 0.6654, 0.9988], ["Si", 0.8337, 0.1688, 0.9989], ["C", 0.1646, 0.6672, 0.0142], ["C", 0.332, 0.9998, 0.0138], ["C", 0.1646, 0.1651, 0.0152], ["C", 0.3332, 0.501, 0.0139], ["C", 0.4961, 0.8308, 0.013], ["C", 0.4971, 0.3328, 0.0143], ["C", 0.6633, 0.6648, 0.0139], ["C", 0.8307, 0.9998, 0.0128], ["C", 0.6647, 0.1659, 0.0136], ["C", 0.8313, 0.4998, 0.0148], ["C", 0.9968, 0.8308, 0.0145], ["C", 0.9997, 0.3332, 0.0144], ["Si", 0.1667, 0.667, 0.0578], ["Si", 0.3331, 0.9999, 0.0576], ["Si", 0.1663, 0.1663, 0.0581], ["Si", 0.334, 0.5009, 0.0575], ["Si", 0.4992, 0.8325, 0.057], ["Si", 0.4995, 0.3336, 0.0579], ["Si", 0.6659, 0.6664, 0.0573], ["Si", 0.8326, 0.9999, 0.057], ["Si", 0.6663, 0.1662, 0.0575], ["Si", 0.833, 0.5003, 0.058], ["Si", 0.9992, 0.8326, 0.0577], ["Si", 0.9998, 0.333, 0.0578], ["C", 0.1667, 0.5, 0.0721], ["C", 0.3333, 0.8333, 0.0721], ["C", 0.1667, 1.0, 0.0721], ["C", 0.3333, 0.3333, 0.0721], ["C", 0.5, 0.6667, 0.0721], ["C", 0.5, 0.1667, 0.0721], ["C", 0.6667, 0.5, 0.0721], ["C", 0.8333, 0.8333, 0.0721], ["C", 0.6667, 1.0, 0.0721], ["C", 0.8333, 0.3333, 0.0721], ["C", 0.0, 0.6667, 0.0721], ["C", 0.0, 0.1667, 0.0721], ["Si", 0.1667, 0.5, 0.1156], ["Si", 0.3333, 0.8333, 0.1156], ["Si", 0.1667, 1.0, 0.1156], ["Si", 0.3333, 0.3333, 0.1156], ["Si", 0.5, 0.6667, 0.1156], ["Si", 0.5, 0.1667, 0.1156], ["Si", 0.6667, 0.5, 0.1156], ["Si", 0.8333, 0.8333, 0.1156], ["Si", 0.6667, 1.0, 0.1156], ["Si", 0.8333, 0.3333, 0.1156], ["Si", 0.0, 0.6667, 0.1156], ["Si", 0.0, 0.1667, 0.1156], ["C", 0.1667, 0.6667, 0.1301], ["C", 0.3333, 0.0, 0.1301], ["C", 0.1667, 0.1667, 0.1301], ["C", 0.3333, 0.5, 0.1301], ["C", 0.5, 0.8333, 0.1301], ["C", 0.5, 0.3333, 0.1301], ["C", 0.6667, 0.6667, 0.1301], ["C", 0.8333, 0.0, 0.1301], ["C", 0.6667, 0.1667, 0.1301], ["C", 0.8333, 0.5, 0.1301], ["C", 0.0, 0.8333, 0.1301], ["C", 0.0, 0.3333, 0.1301], ["Si", 0.1667, 0.6667, 0.1734], ["Si", 0.3333, 0.0, 0.1734], ["Si", 0.1667, 0.1667, 0.1734], ["Si", 0.3333, 0.5, 0.1734], ["Si", 0.5, 0.8333, 0.1734], ["Si", 0.5, 0.3333, 0.1734], ["Si", 0.6667, 0.6667, 0.1734], ["Si", 0.8333, 0.0, 0.1734], ["Si", 0.6667, 0.1667, 0.1734], ["Si", 0.8333, 0.5, 0.1734], ["Si", 0.0, 0.8333, 0.1734], ["Si", 0.0, 0.3333, 0.1734], ["C", 1.0, 0.5, 0.1877], ["C", 0.1667, 0.8333, 0.1877], ["C", 0.0, 0.0, 0.1877], ["C", 0.1667, 0.3333, 0.1877], ["C", 0.3333, 0.6667, 0.1877], ["C", 0.3333, 0.1667, 0.1877], ["C", 0.5, 0.5, 0.1877], ["C", 0.6667, 0.8333, 0.1877], ["C", 0.5, 1.0, 0.1877], ["C", 0.6667, 0.3333, 0.1877], ["C", 0.8333, 0.6667, 0.1877], ["C", 0.8333, 0.1667, 0.1877], ["Si", 1.0, 0.5, 0.2312], ["Si", 0.1667, 0.8333, 0.2312], ["Si", 0.0, 0.0, 0.2312], ["Si", 0.1667, 0.3333, 0.2312], ["Si", 0.3333, 0.6667, 0.2312], ["Si", 0.3333, 0.1667, 0.2312], ["Si", 0.5, 0.5, 0.2312], ["Si", 0.6667, 0.8333, 0.2312], ["Si", 0.5, 1.0, 0.2312], ["Si", 0.6667, 0.3333, 0.2312], ["Si", 0.8333, 0.6667, 0.2312], ["Si", 0.8333, 0.1667, 0.2312], ["C", 0.1667, 0.6667, 0.2457], ["C", 0.3333, 0.0, 0.2457], ["C", 0.1667, 0.1667, 0.2457], ["C", 0.3333, 0.5, 0.2457], ["C", 0.5, 0.8333, 0.2457], ["C", 0.5, 0.3333, 0.2457], ["C", 0.6667, 0.6667, 0.2457], ["C", 0.8333, 0.0, 0.2457], ["C", 0.6667, 0.1667, 0.2457], ["C", 0.8333, 0.5, 0.2457], ["C", 0.0, 0.8333, 0.2457], ["C", 0.0, 0.3333, 0.2457], ["H", 0.1667, 0.6667, 0.2702], ["H", 0.3333, 0.0, 0.2702], ["H", 0.1667, 0.1667, 0.2702], ["H", 0.3333, 0.5, 0.2702], ["H", 0.5, 0.8333, 0.2702], ["H", 0.5, 0.3333, 0.2702], ["H", 0.6667, 0.6667, 0.2702], ["H", 0.8333, 0.0, 0.2702], ["H", 0.6667, 0.1667, 0.2702], ["H", 0.8333, 0.5, 0.2702], ["H", 0.0, 0.8333, 0.2702], ["H", 0.0, 0.3333, 0.2702], ["O", 0.8975, 0.2794, 0.7269], ["O", 0.1635, 0.837, 0.9618], ["O", 0.1358, 0.4196, 0.907], ["O", 0.0655, 0.0823, 0.9033], ["Hf", 0.5746, 0.9114, 0.7019], ["Hf", 0.9303, 0.0774, 0.8131], ["O", 0.0165, 0.9966, 0.9635], ["Hf", 0.9655, 0.4049, 0.8212], ["O", 0.7693, 0.6909, 0.7353], ["O", 0.3778, 0.8102, 0.8354], ["O", 0.2442, 0.9709, 0.7839], ["Hf", 0.1761, 0.6964, 0.7021], ["O", 0.6583, 0.8196, 0.9609], ["O", 0.9681, 0.5679, 0.721], ["O", 0.4862, 0.6175, 0.9067], ["O", 0.8441, 0.2053, 0.6673], ["O", 0.1562, 0.284, 0.7238], ["O", 0.8576, 0.8928, 0.7862], ["O", 0.783, 0.989, 0.7125], ["O", 0.6615, 0.3327, 0.6661], ["Hf", 0.3171, 0.6046, 0.8208], ["Sc", 0.8094, 0.8205, 0.697], ["O", 0.9359, 0.2387, 0.7872], ["O", 0.6866, 0.3818, 0.7232], ["O", 0.2834, 0.4319, 0.8496], ["O", 0.623, 0.4577, 0.9009], ["Sc", 0.7218, 0.17, 0.773], ["O", 0.6084, 0.9669, 0.885], ["O", 0.1162, 0.5834, 0.8449], ["O", 0.6586, 0.532, 0.7845], ["Hf", 0.4822, 0.9817, 0.9162], ["O", 0.5931, 0.0505, 0.7399], ["O", 0.4422, 0.637, 0.784], ["Hf", 0.821, 0.5696, 0.8775], ["O", 0.8193, 0.6605, 0.9617], ["O", 0.1688, 0.8386, 0.6675], ["O", 0.7931, 0.4024, 0.8446], ["O", 0.2053, 0.5478, 0.724], ["O", 0.6724, 0.5527, 0.8437], ["Hf", 0.1562, 0.0026, 0.9332], ["Sc", 0.303, 0.4715, 0.697], ["Sc", 0.9765, 0.1554, 0.6992], ["O", 0.5191, 0.6764, 0.844], ["O", 0.5148, 0.9989, 0.6671], ["Sc", 0.1175, 0.6708, 0.9321], ["O", 0.3294, 0.1672, 0.9625], ["O", 0.4928, 0.4862, 0.96], ["O", 0.8007, 0.7368, 0.8964], ["O", 0.1589, 0.8609, 0.7296], ["O", 0.3726, 0.137, 0.7212], ["O", 0.8385, 0.1924, 0.9613], ["Hf", 0.384, 0.9998, 0.7491], ["O", 0.339, 0.3331, 0.9034], ["O", 0.2996, 0.7858, 0.9023], ["Sc", 0.1772, 0.0054, 0.6945], ["O", 0.9542, 0.7142, 0.7832], ["O", 0.8292, 0.6812, 0.6679], ["Hf", 0.8427, 0.3751, 0.6948], ["O", 0.3607, 0.0802, 0.9115], ["Hf", 0.8302, 0.5538, 0.7534], ["Hf", 0.6302, 0.3682, 0.8136], ["O", 0.497, 0.9913, 0.9612], ["Hf", 0.1958, 0.7871, 0.8624], ["Sc", 0.0859, 0.3759, 0.752], ["Hf", 0.6022, 0.8924, 0.8446], ["Hf", 0.131, 0.2719, 0.8778], ["O", 0.5381, 0.7167, 0.7171], ["O", 0.5331, 0.18, 0.7882], ["Hf", 0.5551, 0.612, 0.7515], ["O", 0.9908, 0.5013, 0.9633], ["O", 0.8089, 0.8996, 0.8442], ["Hf", 0.043, 0.9192, 0.7631], ["O", 0.1438, 0.4977, 0.7923], ["O", 0.0964, 0.1011, 0.8442], ["O", 0.437, 0.3006, 0.8345], ["O", 0.0123, 0.9831, 0.7218], ["O", 0.8158, 0.3963, 0.7855], ["O", 0.479, 0.4714, 0.6678], ["O", 0.0015, 0.0044, 0.6668], ["Sc", 0.9635, 0.9065, 0.8748], ["O", 0.9282, 0.512, 0.9073], ["Sc", 0.8101, 0.7244, 0.8143], ["Hf", 0.268, 0.1153, 0.8181], ["O", 0.0858, 0.8274, 0.903], ["Hf", 0.4866, 0.502, 0.8697], ["Sc", 0.6754, 0.6793, 0.9346], ["O", 0.2615, 0.9818, 0.8488], ["Hf", 0.5023, 0.3238, 0.6973], ["O", 0.3362, 0.1729, 0.6663], ["O", 0.6322, 0.2107, 0.9139], ["O", 0.1807, 0.3337, 0.9637], ["O", 0.9704, 0.253, 0.8481], ["O", 0.9652, 0.74, 0.8487], ["O", 0.3012, 0.6462, 0.9603], ["Hf", 0.3083, 0.4871, 0.9339], ["O", 0.4463, 0.4328, 0.7272], ["O", 0.7036, 0.038, 0.8108], ["O", 0.3129, 0.6569, 0.6685], ["O", 0.6622, 0.8339, 0.6658], ["Hf", 0.821, 0.3369, 0.9366], ["O", 0.6636, 0.3432, 0.9628], ["O", 0.007, 0.5161, 0.6666], ["Hf", 0.4901, 0.2856, 0.9282], ["O", 0.3702, 0.8398, 0.7211], ["O", 0.114, 0.1121, 0.787], ["O", 0.1531, 0.3265, 0.6665]]}, "structure_after_r2scan": {"lattice_angstrom": [[9.228, 5.328, 0.0], [-9.228, 5.328, 0.0], [0.0, 0.0, 43.565]], "sites_fractional": [["Si", 0.003, 0.5045, 0.6284], ["Si", 0.1675, 0.8353, 0.6289], ["Si", 0.0003, 0.0018, 0.6288], ["Si", 0.1643, 0.3331, 0.629], ["Si", 0.3314, 0.6664, 0.6303], ["Si", 0.3342, 0.1685, 0.6283], ["Si", 0.4979, 0.4972, 0.6299], ["Si", 0.6648, 0.8331, 0.6287], ["Si", 0.503, 0.0005, 0.63], ["Si", 0.6663, 0.3338, 0.6277], ["Si", 0.8328, 0.67, 0.6307], ["Si", 0.8349, 0.1741, 0.6294], ["C", 0.1682, 0.6697, 0.6147], ["C", 0.3352, 0.0014, 0.6153], ["C", 0.1669, 0.1677, 0.6145], ["C", 0.333, 0.5005, 0.6156], ["C", 0.498, 0.8324, 0.615], ["C", 0.5004, 0.334, 0.6143], ["C", 0.6648, 0.6654, 0.6153], ["C", 0.8334, 0.0036, 0.6156], ["C", 0.6669, 0.1679, 0.6146], ["C", 0.834, 0.5026, 0.6154], ["C", 0.0003, 0.8348, 0.615], ["C", 0.001, 0.3368, 0.6142], ["Si", 0.1671, 0.6672, 0.5713], ["Si", 0.3338, 0.0001, 0.5716], ["Si", 0.1666, 0.1667, 0.5713], ["Si", 0.3335, 0.5004, 0.5718], ["Si", 0.4991, 0.8327, 0.5716], ["Si", 0.5, 0.3335, 0.5711], ["Si", 0.666, 0.6659, 0.5718], ["Si", 0.8334, 0.001, 0.5717], ["Si", 0.6667, 0.1665, 0.5713], ["Si", 0.8334, 0.5007, 0.5716], ["Si", 0.9999, 0.8333, 0.5716], ["Si", 0.0001, 0.3338, 0.5712], ["C", 0.1667, 0.5, 0.5569], ["C", 0.3333, 0.8333, 0.5569], ["C", 0.1667, 1.0, 0.5569], ["C", 0.3333, 0.3333, 0.5569], ["C", 0.5, 0.6667, 0.5569], ["C", 0.5, 0.1667, 0.5569], ["C", 0.6667, 0.5, 0.5569], ["C", 0.8333, 0.8333, 0.5569], ["C", 0.6667, 1.0, 0.5569], ["C", 0.8333, 0.3333, 0.5569], ["C", 0.0, 0.6667, 0.5569], ["C", 0.0, 0.1667, 0.5569], ["Si", 0.1667, 0.5, 0.5134], ["Si", 0.3333, 0.8333, 0.5134], ["Si", 0.1667, 1.0, 0.5134], ["Si", 0.3333, 0.3333, 0.5134], ["Si", 0.5, 0.6667, 0.5134], ["Si", 0.5, 0.1667, 0.5134], ["Si", 0.6667, 0.5, 0.5134], ["Si", 0.8333, 0.8333, 0.5134], ["Si", 0.6667, 1.0, 0.5134], ["Si", 0.8333, 0.3333, 0.5134], ["Si", 0.0, 0.6667, 0.5134], ["Si", 0.0, 0.1667, 0.5134], ["C", 0.1667, 0.6667, 0.499], ["C", 0.3333, 0.0, 0.499], ["C", 0.1667, 0.1667, 0.499], ["C", 0.3333, 0.5, 0.499], ["C", 0.5, 0.8333, 0.499], ["C", 0.5, 0.3333, 0.499], ["C", 0.6667, 0.6667, 0.499], ["C", 0.8333, 0.0, 0.499], ["C", 0.6667, 0.1667, 0.499], ["C", 0.8333, 0.5, 0.499], ["C", 0.0, 0.8333, 0.499], ["C", 0.0, 0.3333, 0.499], ["Si", 0.1667, 0.6667, 0.4556], ["Si", 0.3333, 0.0, 0.4556], ["Si", 0.1667, 0.1667, 0.4556], ["Si", 0.3333, 0.5, 0.4556], ["Si", 0.5, 0.8333, 0.4556], ["Si", 0.5, 0.3333, 0.4556], ["Si", 0.6667, 0.6667, 0.4556], ["Si", 0.8333, 0.0, 0.4556], ["Si", 0.6667, 0.1667, 0.4556], ["Si", 0.8333, 0.5, 0.4556], ["Si", 0.0, 0.8333, 0.4556], ["Si", 0.0, 0.3333, 0.4556], ["C", 1.0, 0.5, 0.4413], ["C", 0.1667, 0.8333, 0.4413], ["C", 0.0, 0.0, 0.4413], ["C", 0.1667, 0.3333, 0.4413], ["C", 0.3333, 0.6667, 0.4413], ["C", 0.3333, 0.1667, 0.4413], ["C", 0.5, 0.5, 0.4413], ["C", 0.6667, 0.8333, 0.4413], ["C", 0.5, 1.0, 0.4413], ["C", 0.6667, 0.3333, 0.4413], ["C", 0.8333, 0.6667, 0.4413], ["C", 0.8333, 0.1667, 0.4413], ["Si", 1.0, 0.5, 0.3979], ["Si", 0.1667, 0.8333, 0.3979], ["Si", 0.0, 0.0, 0.3979], ["Si", 0.1667, 0.3333, 0.3979], ["Si", 0.3333, 0.6667, 0.3979], ["Si", 0.3333, 0.1667, 0.3979], ["Si", 0.5, 0.5, 0.3979], ["Si", 0.6667, 0.8333, 0.3979], ["Si", 0.5, 1.0, 0.3979], ["Si", 0.6667, 0.3333, 0.3979], ["Si", 0.8333, 0.6667, 0.3979], ["Si", 0.8333, 0.1667, 0.3979], ["C", 0.1667, 0.6667, 0.3834], ["C", 0.3333, 0.0, 0.3834], ["C", 0.1667, 0.1667, 0.3834], ["C", 0.3333, 0.5, 0.3834], ["C", 0.5, 0.8333, 0.3834], ["C", 0.5, 0.3333, 0.3834], ["C", 0.6667, 0.6667, 0.3834], ["C", 0.8333, 0.0, 0.3834], ["C", 0.6667, 0.1667, 0.3834], ["C", 0.8333, 0.5, 0.3834], ["C", 0.0, 0.8333, 0.3834], ["C", 0.0, 0.3333, 0.3834], ["H", 0.1667, 0.6667, 0.3588], ["H", 0.3333, 0.0, 0.3588], ["H", 0.1667, 0.1667, 0.3588], ["H", 0.3333, 0.5, 0.3588], ["H", 0.5, 0.8333, 0.3588], ["H", 0.5, 0.3333, 0.3588], ["H", 0.6667, 0.6667, 0.3588], ["H", 0.8333, 0.0, 0.3588], ["H", 0.6667, 0.1667, 0.3588], ["H", 0.8333, 0.5, 0.3588], ["H", 0.0, 0.8333, 0.3588], ["H", 0.0, 0.3333, 0.3588], ["Si", 0.9991, 0.4986, 0.0015], ["Si", 0.1649, 0.8324, 0.0008], ["Si", 0.0007, 0.9972, 0.0002], ["Si", 0.168, 0.3301, 0.0005], ["Si", 0.3286, 0.6625, 0.9987], ["Si", 0.3315, 0.1653, 0.0009], ["Si", 0.4997, 0.497, 0.9993], ["Si", 0.6648, 0.8295, 0.9979], ["Si", 0.4997, 0.9966, 0.9991], ["Si", 0.6663, 0.3334, 0.0015], ["Si", 0.8315, 0.6642, 0.999], ["Si", 0.8351, 0.1675, 0.9992], ["C", 0.1661, 0.6662, 0.0143], ["C", 0.3336, 0.9989, 0.0139], ["C", 0.166, 0.1642, 0.0152], ["C", 0.3345, 0.4998, 0.0139], ["C", 0.4976, 0.8296, 0.013], ["C", 0.4989, 0.3316, 0.0143], ["C", 0.665, 0.664, 0.0138], ["C", 0.8323, 0.9986, 0.0127], ["C", 0.6661, 0.1649, 0.0138], ["C", 0.8326, 0.4987, 0.0149], ["C", 0.9981, 0.8299, 0.0146], ["C", 0.0013, 0.3322, 0.0144], ["Si", 0.1668, 0.6667, 0.0578], ["Si", 0.3333, 0.9997, 0.0576], ["Si", 0.1664, 0.1661, 0.058], ["Si", 0.3342, 0.5007, 0.0575], ["Si", 0.4994, 0.8321, 0.057], ["Si", 0.4997, 0.3333, 0.0579], ["Si", 0.6661, 0.6661, 0.0573], ["Si", 0.8329, 0.9997, 0.057], ["Si", 0.6665, 0.166, 0.0575], ["Si", 0.8331, 0.5001, 0.058], ["Si", 0.9993, 0.8324, 0.0577], ["Si", 0.0001, 0.3328, 0.0577], ["C", 0.1667, 0.5, 0.0721], ["C", 0.3333, 0.8333, 0.0721], ["C", 0.1667, 1.0, 0.0721], ["C", 0.3333, 0.3333, 0.0721], ["C", 0.5, 0.6667, 0.0721], ["C", 0.5, 0.1667, 0.0721], ["C", 0.6667, 0.5, 0.0721], ["C", 0.8333, 0.8333, 0.0721], ["C", 0.6667, 1.0, 0.0721], ["C", 0.8333, 0.3333, 0.0721], ["C", 0.0, 0.6667, 0.0721], ["C", 0.0, 0.1667, 0.0721], ["Si", 0.1667, 0.5, 0.1156], ["Si", 0.3333, 0.8333, 0.1156], ["Si", 0.1667, 1.0, 0.1156], ["Si", 0.3333, 0.3333, 0.1156], ["Si", 0.5, 0.6667, 0.1156], ["Si", 0.5, 0.1667, 0.1156], ["Si", 0.6667, 0.5, 0.1156], ["Si", 0.8333, 0.8333, 0.1156], ["Si", 0.6667, 1.0, 0.1156], ["Si", 0.8333, 0.3333, 0.1156], ["Si", 0.0, 0.6667, 0.1156], ["Si", 0.0, 0.1667, 0.1156], ["C", 0.1667, 0.6667, 0.1301], ["C", 0.3333, 0.0, 0.1301], ["C", 0.1667, 0.1667, 0.1301], ["C", 0.3333, 0.5, 0.1301], ["C", 0.5, 0.8333, 0.1301], ["C", 0.5, 0.3333, 0.1301], ["C", 0.6667, 0.6667, 0.1301], ["C", 0.8333, 0.0, 0.1301], ["C", 0.6667, 0.1667, 0.1301], ["C", 0.8333, 0.5, 0.1301], ["C", 0.0, 0.8333, 0.1301], ["C", 0.0, 0.3333, 0.1301], ["Si", 0.1667, 0.6667, 0.1734], ["Si", 0.3333, 0.0, 0.1734], ["Si", 0.1667, 0.1667, 0.1734], ["Si", 0.3333, 0.5, 0.1734], ["Si", 0.5, 0.8333, 0.1734], ["Si", 0.5, 0.3333, 0.1734], ["Si", 0.6667, 0.6667, 0.1734], ["Si", 0.8333, 0.0, 0.1734], ["Si", 0.6667, 0.1667, 0.1734], ["Si", 0.8333, 0.5, 0.1734], ["Si", 0.0, 0.8333, 0.1734], ["Si", 0.0, 0.3333, 0.1734], ["C", 1.0, 0.5, 0.1877], ["C", 0.1667, 0.8333, 0.1877], ["C", 0.0, 0.0, 0.1877], ["C", 0.1667, 0.3333, 0.1877], ["C", 0.3333, 0.6667, 0.1877], ["C", 0.3333, 0.1667, 0.1877], ["C", 0.5, 0.5, 0.1877], ["C", 0.6667, 0.8333, 0.1877], ["C", 0.5, 1.0, 0.1877], ["C", 0.6667, 0.3333, 0.1877], ["C", 0.8333, 0.6667, 0.1877], ["C", 0.8333, 0.1667, 0.1877], ["Si", 1.0, 0.5, 0.2312], ["Si", 0.1667, 0.8333, 0.2312], ["Si", 0.0, 0.0, 0.2312], ["Si", 0.1667, 0.3333, 0.2312], ["Si", 0.3333, 0.6667, 0.2312], ["Si", 0.3333, 0.1667, 0.2312], ["Si", 0.5, 0.5, 0.2312], ["Si", 0.6667, 0.8333, 0.2312], ["Si", 0.5, 1.0, 0.2312], ["Si", 0.6667, 0.3333, 0.2312], ["Si", 0.8333, 0.6667, 0.2312], ["Si", 0.8333, 0.1667, 0.2312], ["C", 0.1667, 0.6667, 0.2457], ["C", 0.3333, 0.0, 0.2457], ["C", 0.1667, 0.1667, 0.2457], ["C", 0.3333, 0.5, 0.2457], ["C", 0.5, 0.8333, 0.2457], ["C", 0.5, 0.3333, 0.2457], ["C", 0.6667, 0.6667, 0.2457], ["C", 0.8333, 0.0, 0.2457], ["C", 0.6667, 0.1667, 0.2457], ["C", 0.8333, 0.5, 0.2457], ["C", 0.0, 0.8333, 0.2457], ["C", 0.0, 0.3333, 0.2457], ["H", 0.1667, 0.6667, 0.2702], ["H", 0.3333, 0.0, 0.2702], ["H", 0.1667, 0.1667, 0.2702], ["H", 0.3333, 0.5, 0.2702], ["H", 0.5, 0.8333, 0.2702], ["H", 0.5, 0.3333, 0.2702], ["H", 0.6667, 0.6667, 0.2702], ["H", 0.8333, 0.0, 0.2702], ["H", 0.6667, 0.1667, 0.2702], ["H", 0.8333, 0.5, 0.2702], ["H", 0.0, 0.8333, 0.2702], ["H", 0.0, 0.3333, 0.2702], ["O", 0.9058, 0.2798, 0.7264], ["O", 0.1665, 0.835, 0.9623], ["O", 0.1426, 0.4144, 0.9068], ["O", 0.0738, 0.0793, 0.9034], ["Hf", 0.5787, 0.9105, 0.7013], ["Hf", 0.942, 0.0776, 0.8133], ["O", 0.0196, 0.9943, 0.9634], ["Hf", 0.974, 0.402, 0.8215], ["O", 0.774, 0.6866, 0.7354], ["O", 0.3882, 0.807, 0.8366], ["O", 0.2519, 0.9674, 0.7837], ["Hf", 0.1782, 0.6929, 0.7013], ["O", 0.6593, 0.8165, 0.9608], ["O", 0.9723, 0.565, 0.7213], ["O", 0.4919, 0.6135, 0.9066], ["O", 0.845, 0.203, 0.6672], ["O", 0.1624, 0.2816, 0.7238], ["O", 0.8678, 0.8929, 0.7866], ["O", 0.7874, 0.9893, 0.7122], ["O", 0.6647, 0.3331, 0.6661], ["Hf", 0.3261, 0.602, 0.8212], ["Sc", 0.8094, 0.8171, 0.6972], ["O", 0.9413, 0.235, 0.7871], ["O", 0.6898, 0.377, 0.7235], ["O", 0.2936, 0.4301, 0.8497], ["O", 0.6319, 0.4561, 0.9014], ["Sc", 0.7247, 0.1647, 0.7739], ["O", 0.6184, 0.9651, 0.8855], ["O", 0.1255, 0.5811, 0.845], ["O", 0.6649, 0.5297, 0.785], ["Hf", 0.4915, 0.9804, 0.9167], ["O", 0.5966, 0.0477, 0.7402], ["O", 0.4486, 0.6329, 0.7843], ["Hf", 0.8299, 0.5687, 0.878], ["O", 0.823, 0.6584, 0.9619], ["O", 0.1714, 0.8376, 0.6673], ["O", 0.8029, 0.4006, 0.8453], ["O", 0.2099, 0.5462, 0.7236], ["O", 0.6838, 0.5524, 0.8441], ["Hf", 0.1624, 0.0005, 0.9341], ["Sc", 0.3063, 0.4688, 0.6965], ["Sc", 0.981, 0.1551, 0.6989], ["O", 0.5311, 0.674, 0.8436], ["O", 0.5173, 0.9994, 0.6672], ["Sc", 0.124, 0.6708, 0.9326], ["O", 0.3332, 0.1662, 0.9626], ["O", 0.4963, 0.4848, 0.9602], ["O", 0.8096, 0.736, 0.8966], ["O", 0.1634, 0.8583, 0.7292], ["O", 0.3763, 0.1342, 0.7212], ["O", 0.8395, 0.1901, 0.9616], ["Hf", 0.3869, 0.9942, 0.7482], ["O", 0.3466, 0.3296, 0.9035], ["O", 0.3085, 0.7847, 0.903], ["Sc", 0.1802, 0.0038, 0.6942], ["O", 0.9609, 0.712, 0.7828], ["O", 0.8318, 0.682, 0.6678], ["Hf", 0.8458, 0.3723, 0.6945], ["O", 0.3676, 0.0762, 0.9122], ["Hf", 0.8342, 0.5493, 0.7534], ["Hf", 0.6402, 0.368, 0.8145], ["O", 0.5001, 0.9911, 0.9615], ["Hf", 0.2066, 0.7843, 0.8627], ["Sc", 0.0927, 0.3747, 0.7519], ["Hf", 0.6131, 0.8897, 0.8453], ["Hf", 0.1423, 0.2686, 0.878], ["O", 0.5481, 0.7188, 0.7177], ["O", 0.5396, 0.1793, 0.7898], ["Hf", 0.5609, 0.6087, 0.7515], ["O", 0.9929, 0.5004, 0.9636], ["O", 0.8205, 0.8989, 0.8445], ["Hf", 0.0508, 0.9184, 0.763], ["O", 0.1526, 0.492, 0.7929], ["O", 0.1092, 0.0996, 0.8443], ["O", 0.4478, 0.3, 0.8358], ["O", 0.0165, 0.9812, 0.7222], ["O", 0.8236, 0.3944, 0.7859], ["O", 0.4817, 0.4705, 0.6678], ["O", 0.0047, 0.0046, 0.6669], ["Sc", 0.9748, 0.9051, 0.8749], ["O", 0.9377, 0.512, 0.9076], ["Sc", 0.8201, 0.7231, 0.8145], ["Hf", 0.2819, 0.1139, 0.818], ["O", 0.094, 0.825, 0.9033], ["Hf", 0.4962, 0.4996, 0.8696], ["Sc", 0.681, 0.6778, 0.9346], ["O", 0.2706, 0.978, 0.8485], ["Hf", 0.5057, 0.3215, 0.6972], ["O", 0.3383, 0.1724, 0.6664], ["O", 0.6397, 0.209, 0.9139], ["O", 0.184, 0.3323, 0.9637], ["O", 0.9816, 0.2505, 0.848], ["O", 0.9751, 0.7377, 0.8489], ["O", 0.3032, 0.6432, 0.9603], ["Hf", 0.314, 0.4847, 0.9342], ["O", 0.4505, 0.431, 0.7271], ["O", 0.7099, 0.0339, 0.8111], ["O", 0.3163, 0.6563, 0.6683], ["O", 0.6628, 0.832, 0.6658], ["Hf", 0.8271, 0.3358, 0.9369], ["O", 0.6682, 0.3415, 0.9629], ["O", 0.0092, 0.5149, 0.6665], ["Hf", 0.4964, 0.2828, 0.9283], ["O", 0.3743, 0.8362, 0.7202], ["O", 0.125, 0.1118, 0.7874], ["O", 0.1545, 0.3265, 0.6664]]}, "definitions": "The barrier for holes is the channel's valence edge less the insulator's, and that for electrons is the insulator's conduction edge less the channel's. By our own rule, the glass's valence edge passes over one filled level for every 20 anions, which in oxides usually puts it 0.2 to 0.7 eV under the highest, and with nitrogen can put it further. Its conduction edge passes over up to as many empty levels that are spread over fewer than ten atoms.", "run_times": ["r²SCAN and HSE06 on the channel's crystal (8 atoms): 8 s on 16 vCPUs (Intel Xeon).", "melt, quench and vibrations of the glass with PET-MAD, 6 runs (97 atoms): 1,925 to 2,149 s each on 4 vCPUs (AMD EPYC).", "r²SCAN relaxation of the glass in the DFT code, 6 runs (97 atoms): 108 to 354 s each on 16 vCPUs (AMD EPYC, Intel Xeon).", "levels of the glass in the DFT code, once with HSE06 and twice with dielectric-dependent PBE0, 6 runs (97 atoms): 325 to 1,279 s each on 16 vCPUs (AMD EPYC, Intel Xeon).", "melt and quench of the insulator on the channel with PET-MAD, 10 runs (274 atoms): 1,068 to 1,601 s each on 16 vCPUs (AMD EPYC).", "r²SCAN relaxation of the stack in the DFT code, 10 runs (370 atoms): 255 to 606 s each on 16 vCPUs (Intel Xeon)."]}